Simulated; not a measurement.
{"formula": "HgCdBr2", "space_group": "R-3m", "property": "refractive index and optical absorption", "method": {"name": "r²SCAN+rVV10 by independent particles, moved to HSE06's gap, without excitons, local fields, phonons or spin–orbit coupling", "program": "dft", "known_error": "In our tests on 54 crystals with direct gaps over 1.2 eV, it missed the refractive index measured below the gap by 3% on average, while Abbe numbers were about a quarter too high, and absorption near the edge was often only half the measured."}, "notes": ["If p, d or f levels of Hg form a band edge, spin–orbit coupling mixes them, which can shrink the spread between polarisations.", "The onsets share the error of HSE06's gap. In our tests on 150 semiconductors to which it gave 1 to 4 eV, HSE06 missed the measured gap by 0.3 eV on average, and was up to about 1 eV too narrow in ionic ones.", "Coordinates of k are in the reciprocal axes of the conventional cell.", "The remaining notes are on the crystal's structure and ground state.", "The gap of a halide in r²SCAN+rVV10 is typically 25 to 35% too narrow, by our tests."], "caution": "Some of these results are doubtful; see the notes after them.", "structure": {"cell": {"a": 3.922, "c": 27.775}, "sites": [["Hg", "3a", 0, 0, 0], ["Cd", "3b", 0, 0, 0.5], ["Br", "6c", 0, 0, 0.2242]], "relaxed_in": "r²SCAN+rVV10", "starting_structure": "a calculated one from the Alexandria database"}, "values": {"refractive_index_at_long_wavelengths": 2.18, "electronic_permittivity": 4.76, "refractive_index_at_589_nm": 2.31, "refractive_index_at_589_nm_by_polarisation": {"across c": 2.32, "along c": 2.3}, "birefringence_at_long_wavelengths": 0.023, "birefringence_at_589_nm": 0.025, "abbe_number": null, "onset_of_direct_absorption_at_1_per_μm_eV": 3.0, "onset_above_band_gap_eV": 0.93, "onset_of_direct_absorption_at_10_per_μm_eV": 3.41, "direct_absorption_at_589_nm_per_μm": 0, "efficiency_of_an_ideal_solar_cell_0.5_μm_thick_by_direct_absorption_percent": 2.8}, "ground_state": {"method": "r²SCAN+rVV10", "program": "dft", "energy_above_hull_meV_per_atom": 80, "magnetic_order": "none"}, "notes_on_the_results": {"notes": ["Every transition is moved up by 0.35 eV, which makes the least direct gap 2.99 eV, as in HSE06. The band gap in HSE06 is 2.07 eV, and without phonons nothing is absorbed between the two.", "The transition across r²SCAN+rVV10's least direct gap, at the zone-boundary point k = (0.5, 0, 0.5), is allowed: its Kane energy 2|p|²/m is 1.47 eV, as a mean over polarisations (0.00 across c and 4.4 along c).", "Some polarisation reaches 1 per μm at 2.99 eV, and at 3.31 eV all of them do, a spread of 0.32 eV. By axis, it is first reached at 3.31 eV across c and 2.99 eV along c.", "Up to 10 eV, the mean ε₂, smoothed by 0.1 eV, has peaks of 4.9 at 4.0 eV, 8.0 at 6.2 eV and 4.2 at 9.8 eV.", "The mean index rises by 0.1247 from 656 to 486 nm, for an Abbe number of 10.5, which doesn't count, since with phonons the crystal would absorb some of that light across its indirect gap.", "Sunlight (AM1.5G) offers 13.0 mA/cm² above the band gap of 2.07 eV, of which a film 500 nm thick on a mirror, with no reflection at its front, absorbs 1.8 by direct transitions. With only the radiative loss of a perfect absorber with that gap, a film's efficiency would be 2.8%. With so indirect a gap a real film also absorbs with a phonon's help, as silicon does, and could be far more efficient.", "The remaining notes are on the crystal's structure and ground state.", "The crystal's relaxation began in space group C2/m with 4 atoms in the primitive cell, and ended within 0.03 Å of the higher symmetry of space group R-3m.", "The crystal's strongest bonds, judged by their lengths, formed layers before its relaxation, and now form a three-dimensional network."]}, "run_times": {"this_property": ["HSE06 single point with band energies (4 atoms, 72 k-points, bands at 4 k-points): 23 s on 16 vCPUs (Intel Xeon).", "r²SCAN+rVV10 single point with independent-particle optics (4 atoms, 144 k-points, 50 bands, k·p interpolation between the k-points): 35 s on 4 vCPUs (Intel Xeon).", "r²SCAN+rVV10 single point with independent-particle optics (4 atoms, 144 k-points, 1 k-point for the optics, 10 empty bands): 24 s on 4 vCPUs (Intel Xeon).", "Together these used 10 vCPU-minutes."]}}